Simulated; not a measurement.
{"property": "core-level binding energies and their shifts (XPS)", "surface": "Si₀.₅Ge₀.₅(100), with OH on each dimer's Si and H on its Ge, on alternate sides of the row", "species": "SiH2I2 (diiodosilane), after a reaction on the surface. It is split into H2ISi (bonded to the surface's Ge) and I (bonded to the surface's Si). Within the adsorbate 1 I–Si bond opened. Within the slab 1 Ge–Si bond opened.", "structure_from": "r²SCAN+rVV10 in our DFT code relaxed it, after a search with a learned potential. That search was for the whole adsorbate and met this product on the way, so other products may lie lower, and the barrier to it wasn't calculated. In that functional it lies at -0.73 eV from the clean slab and the free adsorbate.", "series": ["Core levels of the products of the adsorption of the disubstituted silanes, SiH2X2, on Si₀.₅Ge₀.₅(100), with OH on each dimer's Si and H on its Ge, on alternate sides of the row, changing the group X", "Core levels of the products of the adsorption of SiH2I2 on the hydroxylated (100) faces of Si and Ge, changing the share of Ge", "Core levels of the products of the adsorption of SiH2I2 on Si₀.₅Ge₀.₅(100), changing how the surface is ended"], "slab": "The slab was cut from the bulk crystal, with 7 atomic layers and an H-capped back. The lowest 2 layers and their H are held. The best arrangements from annealing with the learned potential PET-MAD-S were at most 0.01 eV lower in DFT. Here its cell has 29 Si, 28 Ge, 26 H, 4 O and 2 I in all, on 1.22 nm², which makes 0.82 of the added species per nm². The alloy is one random arrangement, with each layer half Ge and every dimer Si–Ge, whereas Ge gathers at a real face.", "definition": "A binding energy is the energy that takes one electron out of that atom's core shell, with the other electrons relaxed and the nuclei held, as in the main line of an X-ray photoelectron spectrum (XPS). It counts from the clean face's vacuum level, with the substrate's own lines held where they are on the clean face, as spectra are aligned in practice. A measured spectrum counts from the sample's Fermi level, and so lies several eV lower, so it's the distances between the lines here, the substrate's included, that compare with one. A shift is this line less the other, so that a positive one is a higher binding energy. Its initial-state part is the change in the depth of the shell's Kohn–Sham level without a hole, and its final-state part is the rest, which is negative where the hole is better screened. Satellites, multiplets and vibrations are left out.", "method": "Plane-wave PAW DFT in VASP 6.6.1, in r²SCAN, HSE06 and PBEsol, all on that one structure, with a cutoff of 450 eV, real-space projectors, Gaussian smearing of 0.05 eV, a shifted 2×2 mesh, and the Coulomb kernel cut off across the vacuum. The PAW files are Si_GW, Ge_d, H, O and I. Each energy is the difference of two self-consistent total energies, with and without the hole (ΔSCF). The hole is spherical and has no spin, and the rest of the core is frozen. The runs have no spin. The electron leaves the slab. Our own classical correction turns the thin slab, with a hole in every cell, into a thick solid with one hole. It treats the hole as a charge in a layered dielectric (after Komsa and Pasquarello, Phys. Rev. Lett. 110, 095505, 2013), whose permittivity is the slab's own answer to a field in r²SCAN. With a hole the bands' fillings are held, with few or no empty bands, so VASP's warnings of too few bands and of their order are expected. The energy is minimised until a step gains under 3 meV, or for at most 16 steps (twice, if those still gain over 30), in PBEsol from the ground state's orbitals, and then in each other functional from the last one's. That aims at the state which grows out of the ground state, though where the hole pulls an empty level down, electrons can drift into it. Ge's 3d shell is in the valence, so a hole in its 3p shell stands in for one in 3d. HSE06 took one point of that mesh, plus r²SCAN's change from there to the whole mesh. Charges are Bader's, from critic2, and count the hole's own. They're only a rough guide to a shift, since a hole makes its atom's basin swell, and the border between two atoms of one element moves easily. So a species' gain of Bader electrons overstates what the hole draws from the slab, most of all where its atom is bonded to the surface. A bond here is a distance within about 0.4 Å of the sum of two covalent radii. For H that is 0.3 Å, so a line's fragment may be named without an H that bridges to the surface.", "scale": "The calculation gives only differences, so each functional is made to match one measured line of each element, which no shift depends on: Si 2p3/2 at 107.1 eV in SiH4 gas (our estimate from the 107.3 eV that Ozaki et al., 2016 give for Si 2p, which we take for the doublet's centre); I 3d5/2 at 627.56 eV in HI gas (as given by Beach, 1985); Ge 3d5/2 at 36.85 eV in GeH4 gas (our estimate from the unresolved doublet's 36.9 eV in Perry and Jolly, 1973, on a later calibration).", "known_errors": "Our lab check was on bare and ended faces of Si, Ge, diamond and SiC, small organic molecules on Si and Ge, and bare III–V faces. r²SCAN missed 31 measured shifts between two lines of one element in one sample by 0.12 eV on average, or 25% of their mean size (HSE06 by 0.12 eV and PBEsol by 0.14 eV), and by 0.6 at most, and had the right sign in 24 of the 25 of 0.2 eV or more. It missed 6 distances between lines of unlike elements by 0.17 eV on average, or 0.06% (HSE06 by 0.16 eV and PBEsol by 0.24 eV), and by 0.3 at most. In a change of those from one species or surface to another it missed by 0.23 eV, or 25% of the changes' mean size. That met our own marks. It had no case like this one, with such a species on this sort of substrate, so these values' errors may be larger. On the molecules by which we chose the PAW files, r²SCAN's shifts differed on average from those of all-electron PySCF, whose whole core relaxes, by 0.18 eV for Si (7%; 6 molecules; 0.11 eV in the final-state part alone), 0.05 eV for I (1%; 3 molecules; 0.32 eV in the final-state part alone) and 0.04 eV for Ge (1%; 5 molecules; 0.10 eV in the final-state part alone). In tests on a few insulators and semiconductors, a line moved by 0.03 eV on average and 0.16 at most with the holes twice as far apart, at the same coverage (21 holes, in PBEsol); by 0.03 eV on average and 0.10 at most with a thicker slab (9 holes, in PBEsol); by 0.01 eV on average and 0.08 at most with a finer k-mesh (15 holes, in PBEsol); by 0.03 eV on average and 0.13 at most with a cutoff of 600 eV and exact projectors (9 holes, in r²SCAN). Between our thin slabs of one compound, the distance of the substrate's own lines from each other varies by up to about 0.4 eV (0.7 in SrTiO₃). No shift of a surface species from a free molecule was checked against measurements, and such a one also has the error of the face's vacuum level. The lines are for this coverage, and include the field of the species in the other cells. In three PBEsol tests outside metals, a quarter of the coverage moved a line by 0.14 to 0.37 eV, or 14 to 27% of the species' change to the vacuum level. A line also depends on its structure: bonds 0.02 Å shorter moved one molecule's Hf 4f by 0.22 eV.", "substrate": {"about": "Its own lines are of a hole on one atom near the clean slab's middle, which is only 6 Å under its outermost atoms, moved by their initial-state shifts to the mean of that element's atoms there.", "binding_energy_eV": {"Si 2p3/2": {"r²SCAN": 103.64, "HSE06": 103.74, "PBEsol": 103.76}, "Ge 3d5/2": {"r²SCAN": 33.32, "HSE06": 33.42, "PBEsol": 33.37}}, "standard_deviation_of_those_atoms'_levels_in_r²SCAN_eV": {"Si": 0.15, "Ge": 0.1}, "electronic_permittivity_in_the_slab's_middle_in_r²SCAN": 12.4, "change_of_the_vacuum_level_from_the_clean_face's_in_r²SCAN_eV": 0.32}, "lines": [{"line": "Si 2p3/2", "atom": "Si1", "which_is": "Si in H2ISi, bonded to 2 H and I, and to Ge of the surface", "atoms_like_it_with_itself": 1, "bond_lengths_ang": {"H": [1.47, 1.49], "I": [2.48], "surface Ge": [2.38]}, "height_over_the_clean_face's_outermost_heavy_atom_ang": 0.8, "binding_energy_eV": {"r²SCAN": 105.22, "HSE06": 105.3, "PBEsol": 105.19}, "shifts": [{"from": "the substrate's own line", "eV": {"r²SCAN": 1.58, "HSE06": 1.57, "PBEsol": 1.43}, "initial-state_part_in_r²SCAN_eV": 0.77, "final-state_part_in_r²SCAN_eV": 0.81}, {"from": "free SiH2I2's Si bonded to 2 H and 2 I", "eV": {"r²SCAN": -2.81, "HSE06": -2.77, "PBEsol": -2.78}, "initial-state_part_in_r²SCAN_eV": -0.91, "final-state_part_in_r²SCAN_eV": -1.9}], "in_r²SCAN": {"bader_charge_without_and_with_the_hole_e": [1.87, 0.8], "species'_gain_of_bader_electrons_with_the_hole": 0.69, "correction_for_the_hole's_images_already_included_eV": 2.75}}, {"line": "I 3d5/2", "atom": "I2", "which_is": "I, bonded to Si of the surface", "atoms_like_it_with_itself": 1, "bond_lengths_ang": {"surface Si": [2.49]}, "height_over_the_clean_face's_outermost_heavy_atom_ang": 0.5, "binding_energy_eV": {"r²SCAN": 624.23, "HSE06": 624.26, "PBEsol": 624.19}, "shifts": [{"from": "free SiH2I2's I bonded to Si", "eV": {"r²SCAN": -2.41, "HSE06": -2.39, "PBEsol": -2.46}, "initial-state_part_in_r²SCAN_eV": -0.46, "final-state_part_in_r²SCAN_eV": -1.95}], "in_r²SCAN": {"bader_charge_without_and_with_the_hole_e": [-0.56, 0.06], "species'_gain_of_bader_electrons_with_the_hole": 0.31, "correction_for_the_hole's_images_already_included_eV": 2.63}}, {"line": "I 3d5/2", "atom": "I3", "which_is": "I in H2ISi, bonded to Si", "atoms_like_it_with_itself": 1, "bond_lengths_ang": {"Si": [2.48]}, "hydrogen_bonds": ["accepted from O, 2.67 Å from the H"], "height_over_the_clean_face's_outermost_heavy_atom_ang": 2.0, "binding_energy_eV": {"r²SCAN": 624.73, "HSE06": 624.74, "PBEsol": 624.71}, "shifts": [{"from": "free SiH2I2's I bonded to Si", "eV": {"r²SCAN": -1.91, "HSE06": -1.91, "PBEsol": -1.94}, "initial-state_part_in_r²SCAN_eV": -0.3, "final-state_part_in_r²SCAN_eV": -1.61}], "in_r²SCAN": {"bader_charge_without_and_with_the_hole_e": [-0.56, 0.1], "species'_gain_of_bader_electrons_with_the_hole": 0.39, "correction_for_the_hole's_images_already_included_eV": 2.91}}, {"line": "Ge 3d5/2", "atom": "Ge4", "which_is": "surface Ge bonded to H, Si and Ge, and to Si of the species", "atoms_like_it_with_itself": 1, "bond_lengths_ang": {"H": [1.56], "Si": [2.39], "Ge": [2.46], "species Si": [2.38]}, "height_over_the_clean_face's_outermost_heavy_atom_ang": -1.5, "binding_energy_eV": {"r²SCAN": 33.6, "HSE06": 33.71, "PBEsol": 33.62}, "shifts": [{"from": "the substrate's own line", "eV": {"r²SCAN": 0.29, "HSE06": 0.29, "PBEsol": 0.25}, "initial-state_part_in_r²SCAN_eV": 0.1, "final-state_part_in_r²SCAN_eV": 0.19}], "in_r²SCAN": {"bader_charge_without_and_with_the_hole_e": [0.08, -0.43], "correction_for_the_hole's_images_already_included_eV": 2.48}}, {"line": "Si 2p3/2", "atom": "Si5", "which_is": "surface Si bonded to O and 2 Si, and to I of the species", "atoms_like_it_with_itself": 1, "bond_lengths_ang": {"O": [1.65], "Si": [2.33, 2.37], "species I": [2.49]}, "height_over_the_clean_face's_outermost_heavy_atom_ang": -1.6, "binding_energy_eV": {"r²SCAN": 105.13, "HSE06": 105.26, "PBEsol": 105.09}, "shifts": [{"from": "the substrate's own line", "eV": {"r²SCAN": 1.5, "HSE06": 1.52, "PBEsol": 1.33}, "initial-state_part_in_r²SCAN_eV": 0.96, "final-state_part_in_r²SCAN_eV": 0.54}], "in_r²SCAN": {"bader_charge_without_and_with_the_hole_e": [1.19, 0.19], "correction_for_the_hole's_images_already_included_eV": 2.46}}], "agreement_of_the_functionals": {"shifts_whose_sign_they_agree_on": 6, "shifts_whose_sign_they_disagree_on": 0, "their_mean_span": "0.09 eV, or 5% of the shifts' mean size"}, "clean_face's_top_atoms'_binding_energies_in_r²SCAN_eV": ["Si bonded to O and 3 Ge, 1.5 Å deep: 104.56", "Ge bonded to H, 2 Ge and Si, 1.5 Å deep: 33.49", "Si bonded to O, Si and 2 Ge, 1.6 Å deep: 104.53", "Si bonded to O, 2 Si and Ge, 1.6 Å deep: 104.51", "Ge bonded to H, 2 Si and Ge, 1.6 Å deep: 33.48", "Ge bonded to H and 3 Si, 1.6 Å deep: 33.52", "Ge bonded to Si and 3 Ge, 2.7 Å deep: 33.27"], "structure": {"about": "In Å, with z along the outward normal. The atoms with lines are numbered, and the rest of the species and the slab's nearest atoms follow.", "cell_ang": [[11.067, 0.0, 0.0], [0.0, 11.067, 0.0], [0.0, 0.0, 23.0]], "atoms": ["Si1 0.00 0.00 0.00", "I2 -3.02 1.86 -0.28", "I3 -1.15 -1.82 1.23", "Ge4 -0.52 -0.19 -2.31", "Si5 -3.86 2.94 -2.36", "H -0.23 1.23 0.77", "H 1.44 -0.36 0.12", "H 0.53 -1.32 -2.55", "O -4.96 4.03 -1.79", "H 1.75 -2.05 -0.47", "H -4.65 4.71 -1.19", "Si -5.08 1.37 -3.57", "Si -2.24 4.14 -3.61", "Si 0.48 1.50 -3.67", "Ge -2.38 -1.32 -3.45", "H -3.34 -2.37 -0.20", "O 2.17 -2.88 -0.75", "O 1.67 2.60 -0.86", "H 2.13 3.16 -0.23", "H -6.44 -0.08 -0.91", "Si 1.91 0.08 -4.90"]}, "run_times": ["the ground state of a slab in VASP, in PBEsol and then r²SCAN, with its answer to a field (89 atoms): 1,432 s on 16 vCPUs (AMD EPYC).", "the ground state of a slab in VASP, in PBEsol and then r²SCAN and then HSE06 (89 atoms): 1,777 s on 16 vCPUs (AMD EPYC).", "a core hole of a slab in VASP, in PBEsol and then r²SCAN, 5 runs (89 atoms): 426 to 973 s each on 16 vCPUs (AMD EPYC, Intel Xeon).", "a core hole of a slab in VASP, in PBEsol and then r²SCAN and then HSE06, 5 runs (89 atoms): 615 to 1,067 s each on 16 vCPUs (AMD EPYC, Intel Xeon)."]}